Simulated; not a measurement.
{"formula": "Cs2CuNbTe4", "space_group": "Fddd", "property": "relaxed structure and formation energy", "method": {"name": "r²SCAN+rVV10", "program": "dft", "known_error": "On compounds with a large volume per atom in our tests, it missed measured formation enthalpies by 0.06 eV per atom and volumes by 1.7% on average. Its competing phases and elements may have used any of our builds. Put on one zero, their energies agreed within 0.13 meV per atom in nine of ten, but about one magnetic run in fifty ended in another state."}, "notes": ["A learned potential took the relaxation's first steps, and DFT finished it. No distortion of lower symmetry was looked for, except any that an order of spins or orbitals brings, so the crystal may be unstable against one.", "The values with spin–orbit coupling rest on a further run, with no atom moved. All the others leave it out.", "The hull is built from a list of measured and predicted phases of these elements, in the same method. Most of those were relaxed by a learned potential and then loosely by DFT, which in a few left the potential's cell as it was.", "In our tests the cohesive energies of 22 transition metals missed by 0.4 eV per atom on average, and a compound carries its elements' errors in proportion.", "The formation energy is relative to bcc Cs, fcc Cu, bcc Nb and trigonal Te.", "Our list of phases has no other structure of this formula, so none was compared.", "r²SCAN+rVV10 puts Cu's and Ag's filled d levels too high, so such a compound's gap is typically 0.6 to 1.1 eV too narrow, and can close."], "values": {"formation_energy_eV_per_atom": -0.817, "energy_above_hull_meV_per_atom": 5, "cohesive_energy_eV_per_atom": 3.63, "band_gap_eV": 0.95, "gap_is_direct": false, "least_direct_gap_eV": 1.31, "density_g_per_cm3": 5.0, "volume_Å3_per_atom": 38.74, "magnetic_order": "none", "formation_energy_with_spin_orbit_eV_per_atom": -0.813, "band_gap_with_spin_orbit_eV": 0.92, "least_direct_gap_with_spin_orbit_eV": 1.28, "dimensions_of_bonding": 3, "is_polar": false, "nearest_neighbours_Å": {"Cu–Te": 2.61, "Nb–Te": 2.62, "Cs–Te": 3.84}, "neighbours": {"Cs": "8 Te at 3.84 to 4.07 Å", "Cu": "4 Te at 2.61 Å and 2 Nb at 3.05 Å [CuTe₄ tetrahedron]", "Nb": "4 Te at 2.62 Å and 2 Cu at 3.05 Å [NbTe₄ tetrahedron]", "Te": "1 Cu at 2.61 Å, 1 Nb at 2.62 Å (Cu–Te–Nb 71°) and 4 Cs at 3.84 to 4.07 Å"}, "lowest_mixture_of_other_formulas": [{"formula": "Cs3NbTe4", "space_group": "Pnma", "share_of_atoms": 0.5, "formation_energy_eV_per_atom": -1.056, "structure_is_by_analogy": true}, {"formula": "CsCu2NbTe4", "space_group": "Pna2_1", "share_of_atoms": 0.5, "formation_energy_eV_per_atom": -0.588, "structure_is_from": "the Materials Project"}], "energy_above_that_mixture_meV_per_atom": 5}, "structure": {"origin_choice": 2, "cell": {"a": 6.091, "b": 15.302, "c": 26.601}, "sites": [["Cs", "16g", 0.125, 0.125, 0.3059], ["Cu", "8a", 0.125, 0.125, 0.125], ["Nb", "8b", 0.125, 0.125, 0.625], ["Te", "32h", 0.123, 0.277, 0.4315]], "relaxed_in": "r²SCAN+rVV10", "before_relaxation": {"source": "a calculated one from the Alexandria database", "space_group": "Fddd", "origin_choice": 2, "cell": {"a": 6.127, "b": 15.876, "c": 27.403}, "sites": [["Cs", "16g", 0.125, 0.125, 0.3059], ["Cu", "8a", 0.125, 0.125, 0.125], ["Nb", "8b", 0.125, 0.125, 0.625], ["Te", "32h", 0.1246, 0.2793, 0.4305]]}}, "notes_on_the_results": {"notes": ["Through its 4 Te, Cu shares edges with 2 Nb. Through its 4 Te, Nb shares edges with 2 Cu. That count leaves out Cs.", "The relaxed crystal is itself among the listed phases, one from Alexandria.", "No moments survive from a start with parallel spins.", "The band gap is indirect, from a point near k = (0.55, 0, 0) to Γ. The least direct gap lies at a point near k = (0.56, 0, 0). Here k is in the reciprocal axes of the conventional cell."]}, "run_times": {"relaxation_and_ground_state": ["The learned potential PET-MAD, first guess at the structure, which DFT may not use (16 atoms): 12 s on 4 vCPUs (Intel Xeon).", "r²SCAN+rVV10 single point, 2 runs (16 atoms, 20 k-points): 17 s and 78 s (spin-polarised) on 4 vCPUs (Intel Xeon).", "r²SCAN+rVV10 relaxation (16 atoms, 20 k-points, 7 steps): 32 s on 4 vCPUs (Intel Xeon 6975P-C).", "r²SCAN+rVV10 relaxation (16 atoms, 80 k-points, 2 steps): 3 s on one H100 GPU.", "r²SCAN+rVV10 single point with band energies, 2 runs (16 atoms, 40 k-points): 46 s (bands at 72 k-points) and 64 s (bands at 12 k-points) on 4 vCPUs (Intel Xeon).", "r²SCAN+rVV10+SOC single point with band energies (16 atoms, 20 k-points, bands at 12 k-points): 53 s on 4 vCPUs (Intel Xeon 6975P-C).", "Together these used 20 vCPU-minutes and 3 s of an H100."]}}